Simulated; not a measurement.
{"formula": "ZrIrIn5", "space_group": "P4/mmm", "property": "Mössbauer parameters", "of": {"nucleus": "193Ir"}, "method": {"name": "r²SCAN", "program": "dft", "known_error": "These runs use's own PAW data, which differ from the ground state's."}, "notes": ["Spin–orbit coupling is left out, which can move the gradients at and beside Ir and In. In our tests it moved some heavy elements' by next to nothing, and Bi's in Bi₂Se₃ by over half."], "values": {"sites": {"Ir": {"isomer_shift_mm_per_s": -0.95, "quadrupole_splitting_mm_per_s": 0.97, "Vzz_1e21_V_per_m2": 6.31, "asymmetry": 0, "Vzz_axis": "along c"}}}, "structure": {"cell": {"a": 4.573, "c": 7.307}, "sites": [["Zr", "1a", 0, 0, 0], ["Ir", "1b", 0, 0, 0.5], ["In", "1c", 0.5, 0.5, 0], ["In", "4i", 0, 0.5, 0.2947]], "relaxed_in": "r²SCAN", "starting_structure": "a calculated one from the Alexandria database"}, "ground_state": {"method": "r²SCAN", "program": "dft", "energy_above_hull_meV_per_atom": 34, "magnetic_order": "none"}, "notes_on_the_results": {"notes": ["The parameters are for atoms at rest. Velocities are for the γ ray of 73 keV. The splitting has the sign of eQVzz, for the ground level's tabulated quadrupole moment Q of +751 mb (Stone, IAEA, INDC(NDS)-0833, 2021).", "By Löwdin's projections in the DFT code, Ir's d orbitals hold 8.28 electrons, and dxy + dx²−y² − (dxz + dyz)/2 − dz² is 0.00, with z along the axis of Vzz. These counts move charge from anions to cations, so they compare only between sites with like neighbours, and to about 0.03 electron. A positive imbalance makes Vzz more positive, but uneven p orbitals, which aren't counted, often outweigh it.", "The isomer shift is against Ir metal, from the density at the nucleus by a straight line that is fitted to the measured shifts of 7 sites. So few sites make the known error itself unsure, and five of them are complex ions, which we calculated in salts of our own choice."]}, "run_times": {"this_property": ["r²SCAN single point with electric field gradients (7 atoms, 2,592 k-points): 29 s on 4 vCPUs (Intel Xeon).", "r²SCAN single point with electric field gradients on a coarser k-mesh as a check (7 atoms, 1,210 k-points): 16 s on 4 vCPUs (Intel Xeon).", "r²SCAN single point (7 atoms, 576 k-points): 17 s on 4 vCPUs (AMD EPYC).", "Together these used 4.1 vCPU-minutes."]}}